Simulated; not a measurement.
{"formula": "Sc4BiAs2", "space_group": "Cmcm", "property": "relaxed structure and formation energy", "method": {"name": "r²SCAN", "program": "dft", "known_error": "On compounds other than oxides and halides in our tests, it missed measured formation enthalpies by 0.06 eV per atom and volumes by 1.6% on average. Its competing phases and elements may have used any of our builds. Put on one zero, their energies agreed within 0.13 meV per atom in nine of ten, but about one magnetic run in fifty ended in another state."}, "notes": ["A learned potential took the relaxation's first steps, and DFT finished it. No distortion of lower symmetry was looked for, except any that an order of spins or orbitals brings, so the crystal may be unstable against one.", "The values with spin–orbit coupling rest on a further run, with no atom moved. All the others leave it out.", "The hull is built from a list of measured and predicted phases of these elements, in the same method. Most of those were relaxed by a learned potential and then loosely by DFT, which in a few left the potential's cell as it was.", "In our tests the cohesive energies of 22 transition metals missed by 0.4 eV per atom on average, and a compound carries its elements' errors in proportion.", "Without spin–orbit coupling, which lowers free atoms of Tl, Pb, Bi and Po, the cohesive energy is too high.", "The states at the Fermi level are averaged over about 0.1 eV.", "A label such as Sc1 counts that element's sites, in the structure's order.", "Our list of phases has no other structure of this formula, so none was compared."], "values": {"formation_energy_eV_per_atom": -1.163, "energy_above_hull_meV_per_atom": 42, "cohesive_energy_eV_per_atom": 4.61, "band_gap_eV": 0.0, "states_at_fermi_level_per_eV_per_atom": 0.6, "unenhanced_sommerfeld_coefficient_mJ_per_K2_per_mol_of_atoms": 1.42, "density_g_per_cm3": 5.53, "volume_Å3_per_atom": 23.11, "magnetic_order": "none", "formation_energy_with_spin_orbit_eV_per_atom": -1.154, "band_gap_with_spin_orbit_eV": 0.0, "states_at_fermi_level_with_spin_orbit_per_eV_per_atom": 0.6, "dimensions_of_bonding": 3, "is_polar": false, "nearest_neighbours_Å": {"Sc–As": 2.63, "Sc–Bi": 2.98}, "neighbours": {"Sc1": "4 As at 2.70 Å, 2 Bi at 3.50 Å and 2 Sc at 3.66 Å [ScAs₄ square, angles 86 to 94°]", "Sc2": "2 As at 2.63 Å (144° apart), 2 Bi at 2.98 Å and 4 Sc at 3.55 Å", "Sc3": "3 As (1 at 2.64 and 2 at 2.69 Å), 2 Bi at 3.09 Å and 6 Sc at 3.35 to 3.69 Å", "Bi": "8 Sc (2 at 2.98, 4 at 3.09 and 2 at 3.50 Å)", "As": "6 Sc at 2.63 to 2.70 Å [AsSc₆ octahedron, angles 84 to 95°]"}, "shortest_distances_of_other_pairs_Å": {"Bi–Bi": 3.96}, "lowest_mixture_of_other_formulas": [{"formula": "Sc5Bi2As", "space_group": "Pnma", "share_of_atoms": 0.571, "formation_energy_eV_per_atom": -0.915, "structure_is_by_analogy": true}, {"formula": "ScAs", "space_group": "Fm-3m", "share_of_atoms": 0.429, "formation_energy_eV_per_atom": -1.593, "structure_is_from": "the Materials Project"}], "energy_above_that_mixture_meV_per_atom": 42}, "structure": {"cell": {"a": 3.96, "b": 12.677, "c": 12.894}, "sites": [["Sc", "4a", 0, 0, 0], ["Sc", "4c", 0, 0.4308, 0.25], ["Sc", "8f", 0, 0.2612, 0.6203], ["Bi", "4c", 0, 0.1068, 0.25], ["As", "8f", 0, 0.3666, 0.0562]], "relaxed_in": "r²SCAN", "before_relaxation": {"source": "a calculated one from the Alexandria database", "space_group": "Cmcm", "cell": {"a": 3.981, "b": 12.678, "c": 12.928}, "sites": [["Sc", "4a", 0, 0, 0], ["Sc", "4c", 0, 0.4313, 0.25], ["Sc", "8f", 0, 0.2607, 0.6199], ["Bi", "4c", 0, 0.1073, 0.25], ["As", "8f", 0, 0.3668, 0.0563]]}}, "notes_on_the_results": {"notes": ["Through its 4 As, Sc1 shares edges with 4 Sc, and corners with 12 Sc (Sc–As–Sc 94 to 177°). Through its 2 As, Sc2 shares corners with 10 Sc (Sc–As–Sc 84 to 168°). Through its 3 As, Sc3 shares edges with 3 Sc, and corners with 9 Sc (Sc–As–Sc 84 to 177°). That count leaves out Bi.", "The formation energy is relative to hcp Sc (ferromagnetic in r²SCAN, unlike the real metal; the moments lower that metal by about 40 meV per Sc atom), rhombohedral Bi and black As (not its usual form).", "No lower state came from starting with parallel or opposed spins."]}, "run_times": {"relaxation_and_ground_state": ["The learned potential PET-MAD, first guess at the structure, which DFT may not use (14 atoms): 8 s on 4 vCPUs (Intel Xeon).", "r²SCAN single point, 10 runs (14 atoms): from 22 s (96 k-points, light settings) to 1.7 min (96 k-points, spin-polarised, light settings) on 4 vCPUs (Intel Xeon), summing to 11 min.", "r²SCAN single point, 2 runs: 13 s (14 atoms, 324 k-points) and 14 s (28 atoms, 48 k-points, spin-polarised, light settings) on 16 vCPUs.", "r²SCAN relaxation (14 atoms, 180 k-points, 5 steps): 18 s on 16 vCPUs (Intel Xeon).", "r²SCAN single point with band energies (14 atoms, 180 k-points, bands at 124 k-points): 17 s on 16 vCPUs (AMD EPYC).", "r²SCAN single point with density of states (14 atoms, 96 k-points, 768-point k-mesh for the density of states): 30 s on 16 vCPUs (Intel Xeon).", "r²SCAN+SOC single point with density of states (14 atoms, 96 k-points, 768-point k-mesh for the density of states): 41 s on 16 vCPUs (AMD EPYC).", "Together these used 78 vCPU-minutes."]}}